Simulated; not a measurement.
{"formula": "MgGa4O7", "space_group": "C2/c", "property": "point defect", "of": {"defect": "Zn on Ga's site", "site": ["Ga", "8f", 0.1212, 0.4359, 0.7133]}, "method": {"name": "r²SCAN supercell at one k-point, searched from several starting structures in PBEsol, corrected for its size, and set against HSE06's band edges", "program": "VASP 6.6.1, with our DFT code for the band edges and the permittivity, and pydefect 0.10.1 for the correction", "known_error": "Twenty-four acceptors' levels were 0.26 eV from measured ones on average, and mostly too deep, and localised holes were up to 0.8 eV too deep; formation energies were 0.5 eV off for Schottky and Frenkel pairs, nearly all in halides, and a like calculation of neutral oxygen vacancies was 0.8 eV off."}, "notes": ["This Zn has no valence electron left to give once the defect's charge is −1, so at +1 the further holes are on the host's atoms. Only the nearest neighbours are listed, so longer bonds may be left out. HSE06 often makes so wide a gap too narrow, by a few tenths of an eV or, in the widest, by over 2 eV, so levels may lie further from one edge or both than is given, and one just inside the true gap may be missed. The edges' error also passes into the formation energies of charged states, and of those with a shallow or localised carrier.", "The remaining notes are on the crystal's structure and ground state.", "The gap in r²SCAN is typically 20 to 30% too narrow, by our tests."], "caution": "Some of these results are doubtful; see the notes after them.", "values": {"host_band_gap_eV": 4.5, "stable_charges": [1, 0, -1], "transition_levels": [{"charges": "+1/0", "above_valence_band_eV": null, "below_conduction_band_eV": null}, {"charges": "0/-1", "above_valence_band_eV": 1.67, "below_conduction_band_eV": 2.84, "kind": "hole localised at the defect"}], "formation_energy_with_fermi_level_at_valence_band_top_eV": {"+1": 1.85, "0": 1.89, "-1": 3.55}, "formation_energy_with_fermi_level_in_mid_gap_eV": 1.3, "growth_for_these_energies": {"favours_the_defect": "most", "chemical_potentials_from_elements_at_0_K_eV": {"Zn": -2.55, "Ga": -3.57}, "in_equilibrium_with": ["the phases into which the crystal would decompose, in its place", "O₂ gas at 1000 K and 1 bar", "solid Ga₂O₃ from the Materials Project", "solid ZnGa₂O₄ from the Materials Project"]}, "unpaired_electrons": {"+1": 0, "0": 1, "-1": 0}, "capture_of_a_carrier": {"charge_before": 0, "captures": "electron", "zero_phonon_line_eV": 2.84, "relaxation_energy_eV": 1.05, "mean_phonon_energy_meV": 57, "huang_rhys_factor": 18.5, "classical_barrier_to_nonradiative_capture_eV": 0.76, "emission_peak_if_radiative_eV": 1.79, "emission_width_at_300_K_eV": 0.64}}, "structure": {"cell": {"a": 12.581, "b": 8.856, "c": 5.471, "beta": 104.97}, "sites": [["Mg", "4e", 0, 0.2194, 0.25], ["Ga", "8f", 0.1212, 0.4359, 0.7133], ["Ga", "8f", 0.1465, 0.0836, 0.8319], ["O", "4e", 0, 0.4541, 0.25], ["O", "8f", 0.1014, 0.2414, 0.6141], ["O", "8f", 0.1053, 0.0849, 0.1302], ["O", "8f", 0.1994, 0.4364, 0.0553]], "relaxed_in": "r²SCAN", "starting_structure": "a guess, made by putting other elements into another crystal's structure, and relaxing or resizing it with learned potentials"}, "ground_state": {"method": "r²SCAN", "program": "our DFT code", "energy_above_hull_meV_per_atom": 41, "magnetic_order": "none"}, "notes_on_the_results": {"notes": ["Charges from +1 to −1 were calculated, in a supercell of 96 atoms whose images lie 10.4 Å apart. There, at one mean-value k-point, away from Γ, VASP relaxed 13 defect structures with PBEsol, and then, with r²SCAN, the best at each charge that the defect held. A relaxation stops, often at its first step in the second functional, once it is predicted to gain under 4 meV more in the first or 8 meV in the second, and that gain is counted. One that runs out of steps may have up to 50 meV left. The size correction (after Kumagai and Oba) uses a static permittivity of 6 to 26 by axis. Of two sites it is on the one that is lowest at a charge of −1, by 0.29 eV in PBEsol. Its other charges were started only there, and on another site its levels may differ.", "Aligned by the mean electrostatic potential, HSE06's valence-band top lies 0.81 eV below r²SCAN's, and its conduction-band bottom 0.37 eV above r²SCAN's, whose gap is 3.33 eV with the supercell's settings. Unless it is said below, a deep level stays put while those edges move, so its depth changes by that edge's shift.", "The level (+1/0) isn't settled, since if the localised hole comes out too deep, it comes out too near the valence band. The crossing (+1/−1) doesn't depend on that, and lies 0.85 eV above the valence-band top. At the level (0/−1) the hole is localised on a single O (one with 1 Ga, 1 Mg and 1 Zn neighbours). Its energy is taken from the orbital that it empties, in the distorted cell with that orbital filled, since r²SCAN would spread it out, and moves with the valence-band top from r²SCAN to HSE06.", "At a charge of −1, it has 4 O at 1.88 to 1.99 Å, where Ga had 4 O at 1.80 to 1.88 Å. At a charge of +1, it has 4 O at 1.87 to 2.04 Å, where Ga had 4 O at 1.80 to 1.88 Å (of which 1 O is now 2.55 Å away), and lies 0.5 Å off the site, and one O atom has moved 1.4 Å off its site, and two O have formed a bond of 1.50 Å. At a charge of 0 the defect has the localised hole. 76% of its orbital is on one O, with 9% on one Zn nearby. The O's bond to Ga, of 1.80 Å, lengthens by 0.11 Å, its bond to Zn, of 1.88 Å, lengthens by 0.03 Å, and its bond to Mg, of 2.00 Å, lengthens by 0.20 Å.", "These energies put the crystal 41 meV per atom above its competing phases of other formulas, so it is taken as level with them, which narrows the chemical potentials' range or fixes them.", "At a charge of 0 the defect can capture an electron from the conduction-band bottom, which frees 2.84 eV. The atoms then move, by 3.7 amu^½ Å in mass-weighted distance, and give 1.05 eV to phonons, so the emission peaks at 1.79 eV. Of that relaxation, 0.39 eV is the correction for the cell's size, mostly for the ions' polarisation beyond it. The motion and its forces are only those within the cell. By the forces that set off that motion, the phonons' mean energy is 57 meV, and so the Huang–Rhys factor is 19. That makes the band 0.57 eV wide at half its height in the cold, and 0.64 eV at 300 K. The two states' parabolas cross 0.76 eV up, which is the classical barrier to capture without light. Any error in HSE06's gap passes into these energies. Stiff modes rule the phonons' mean energy, so the Huang–Rhys factor is a lower bound. In our tests in GaN, this method's emission peaks were 0.15 to 0.9 eV too low.", "By this method a hole also traps itself in the perfect crystal, by 0.90 eV, so no more than the rest of its depth binds it to the defect.", "These numbers aren't settled, and are only for information. Counted from the valence-band top, the runs put the level (+1/0) at 0.04 eV.", "O₂ is taken as no richer than at 1000 K and 1 bar, and all else is at 0 K. With the Fermi level less than 0.95 eV below the conduction-band bottom its energy is below zero, so it would form until it had pushed the Fermi level back."]}, "run_times": {"this_property": ["Our DFT code, r²SCAN single point (24 atoms, 36 k-points): 10 s on 4 vCPUs (Intel Xeon).", "Our DFT code, HSE06 single point with band energies (24 atoms, 30 k-points, bands at 2 k-points): 93 s on 16 vCPUs (Intel Xeon).", "Our DFT code, r²SCAN single point with band energies (24 atoms, 64 k-points, bands at 4 k-points): 21 s on 4 vCPUs (Intel Xeon).", "Our DFT code, r²SCAN DFPT Γ-point phonons, permittivity and Born charges with their ground state (24 atoms, 36 k-points, further k-points of its own for the field's response): 65 s on 16 vCPUs (AMD EPYC).", "pydefect, finite-size charge corrections, 19 runs: 2 to 5 s each on 4 vCPUs (AMD EPYC), summing to 55 s.", "Its runs, timed or not, include those on the perfect crystal, and any on an element, but not those behind its hull of competing phases."]}}